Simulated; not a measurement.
{"formula": "C11H15N3O7", "space_group": "P-1", "property": "orbital make-up of the electronic states", "method": {"name": "r²SCAN+rVV10, with Löwdin's projections of the states", "program": "our DFT code", "known_error": "In our tests on 61 crystals, our DFT code and VASP agreed within 0.05 eV on a centre and 1 point on a share nine times in ten, but another choice of orbitals often changes a share by 10 to 60% of itself, and typically moves a centre by 0.1 eV, or by 0.3 for an early metal's d and 0.7 for a metal's p."}, "notes": ["Our DFT code projects the states on free atoms' orbitals, made orthogonal by Löwdin's method, and our own script averages over energy, so counts and shares are approximate.", "A shell's centre is the mean energy of the middle 80% of its filled states, over all its element's atoms, and its marks are the means around their 10% and 90% points. Its count includes its share of the bonds, so a formally empty shell has one too.", "What a shell has below the lowest energy that is counted, as in the 2s bands of N, O and F, is left out, so its count can be short.", "Energies are from the valence-band top, and states are counted down to −12 eV. A shell may have gaps between its marks, so its centre is a mean and needn't be a level. Weight in a distant band can pull a mark far out, and the centre too.", "The shares of the highest filled and the lowest empty state are means over any states that are degenerate with them. Those within 0.3 eV can differ, since a flatter band nearby can outweigh that state.", "The rest of the states lies in shells that aren't named, such as most elements' outer s, or in no orbital, as between the atoms.", "The remaining notes are on the crystal's structure and ground state.", "In a crystal of molecules, the gap in r²SCAN+rVV10 was typically 35 to 45% narrower than by G₀W₀ in our tests."], "values": {"filled_shells": {"C 2p": {"electrons_per_atom": 2.7, "centre_eV": -4.77, "lower_mark_eV": -9.2, "upper_mark_eV": -1.5}, "H 1s": {"electrons_per_atom": 0.6, "centre_eV": -5.08, "lower_mark_eV": -9.9, "upper_mark_eV": -2.4}, "O 2p": {"electrons_per_atom": 4.5, "centre_eV": -3.34, "lower_mark_eV": -8.2, "upper_mark_eV": -0.8}, "N 2p": {"electrons_per_atom": 2.5, "centre_eV": -7.25, "lower_mark_eV": -9.5, "upper_mark_eV": -3.8}}, "shares_within_0.3_eV_of_the_valence_band_top_percent": {"C 2p": 55, "O 2p": 42, "N 2p": 1, "the rest": 1}, "shares_within_0.3_eV_of_the_conduction_band_bottom_percent": {"O 2p": 42, "C 2p": 32, "N 2p": 23, "the rest": 3}, "shares_of_the_highest_filled_state_percent": {"C 2p": 59, "O 2p": 38, "N 2p": 1, "the rest": 1}, "shares_of_the_lowest_empty_state_percent": {"O 2p": 39, "C 2p": 37, "N 2p": 20, "the rest": 3}}, "structure": {"cell": {"a": 7.119, "b": 9.856, "c": 10.608, "alpha": 66.45, "beta": 79.69, "gamma": 72.02}, "sites": [["C", "2i", 0.0277, 0.2996, -0.0025], ["C", "2i", 0.1134, 0.851, 0.3356], ["C", "2i", 0.1748, 0.7281, 0.9846], ["C", "2i", 0.1797, 0.578, 0.3778], ["C", "2i", 0.1837, 0.6879, 0.4256], ["C", "2i", 0.2446, 0.423, 0.4581], ["C", "2i", 0.2532, 0.6483, 0.5593], ["C", "2i", 0.3132, 0.3765, 0.587], ["C", "2i", 0.3157, 0.4851, 0.6375], ["C", "2i", 0.4186, 0.8495, 0.8054], ["C", "2i", 0.4306, 0.9639, 0.8631], ["H", "2i", 0.0398, 0.3549, 0.0656], ["H", "2i", 0.0517, 0.3757, 0.8916], ["H", "2i", 0.1448, 0.1927, 0.0179], ["H", "2i", 0.126, 0.6133, 0.2774], ["H", "2i", 0.112, 0.922, 0.8088], ["H", "2i", 0.1821, 0.8979, 0.4743], ["H", "2i", 0.1812, 0.7936, 0.0448], ["H", "2i", 0.2125, 0.761, 0.7758], ["H", "2i", 0.2916, 0.6213, 0.0142], ["H", "2i", 0.3103, 0.0683, 0.8295], ["H", "2i", 0.3641, 0.2559, 0.6481], ["H", "2i", 0.4247, 0.9171, 0.9752], ["H", "2i", 0.4417, 0.8927, 0.6934], ["H", "2i", 0.4294, 0.0055, 0.1743], ["H", "2i", 0.4727, 0.2603, 0.153], ["O", "2i", 0.044, 0.8896, 0.2246], ["O", "2i", 0.1272, 0.9549, 0.3793], ["O", "2i", 0.1726, 0.3533, 0.2939], ["O", "2i", 0.2615, 0.7512, 0.5987], ["O", "2i", 0.2822, 0.1729, 0.4854], ["O", "2i", 0.3674, 0.5155, 0.8323], ["O", "2i", 0.4835, 0.2911, 0.8192], ["N", "2i", 0.2197, 0.8179, 0.8372], ["N", "2i", 0.2335, 0.3086, 0.4092], ["N", "2i", 0.3935, 0.4274, 0.7712]], "relaxed_in": "r²SCAN+rVV10", "starting_structure": "a measured one from the Crystallography Open Database"}, "ground_state": {"method": "r²SCAN+rVV10", "program": "our DFT code", "energy_above_hull_meV_per_atom": 352, "magnetic_order": "none"}, "notes_on_the_results": {"notes": ["The remaining notes are on the crystal's structure and ground state.", "Its volume ends 7% smaller than in the measured structure from which it began. The calculation leaves out thermal and zero-point expansion."]}, "run_times": {"this_property": ["Our DFT code, r²SCAN+rVV10 single point with density of states (72 atoms, 36 k-points, 336-point k-mesh for the density of states): 7.7 min on 16 vCPUs (Intel Xeon)."]}}